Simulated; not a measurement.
{"formula": "Mo2Ru5AlB2", "space_group": "P4/mbm", "property": "electric field gradients and quadrupole couplings", "method": {"name": "r²SCAN", "program": "dft", "known_error": "In our tests on 74 crystals, 83 quadrupole couplings of various elements lay typically 10% from the measured ones, and within 25% four times in five, though small ones can be far off."}, "notes": ["The gradients are for atoms at rest. Vzz is the tensor's principal value of largest size. A coupling is the size of eQVzz/h, for the isotope's tabulated quadrupole moment Q (Stone, IAEA, INDC(NDS)-0833, 2021). A site's number counts its element's sites in the structure's order."], "caution": "Some of these results are doubtful; see the notes after them.", "structure": {"cell": {"a": 9.239, "c": 2.891}, "sites": [["Mo", "4g", 0.1786, 0.6786, 0], ["Ru", "2c", 0, 0.5, 0.5], ["Ru", "8j", 0.0675, 0.2156, 0.5], ["Al", "2a", 0, 0, 0], ["B", "4g", 0.375, 0.875, 0]], "relaxed_in": "r²SCAN", "starting_structure": "a calculated one from the Alexandria database"}, "values": {"sites": {"Mo": {"Vzz_1e21_V_per_m2": -7.23, "asymmetry": 0.89, "isotope": "95Mo", "quadrupole_coupling_size_MHz": 3.85, "highest_NQR_line_MHz": 1.04}, "Ru1": {"Vzz_1e21_V_per_m2": -2.31, "asymmetry": 0.98, "isotope": "101Ru", "quadrupole_coupling_size_MHz": 25.6, "highest_NQR_line_MHz": 6.81}, "Ru2": {"Vzz_1e21_V_per_m2": 3.76, "asymmetry": 0.52, "isotope": "101Ru", "quadrupole_coupling_size_MHz": 41.8, "highest_NQR_line_MHz": 12.0}, "Al": {"Vzz_1e21_V_per_m2": 0.35, "asymmetry": 0.0, "Vzz_axis": "along c", "isotope": "27Al", "quadrupole_coupling_size_MHz": 1.24, "highest_NQR_line_MHz": 0.371}, "B": {"Vzz_1e21_V_per_m2": 0.21, "asymmetry": 0.71, "isotope": "11B", "quadrupole_coupling_size_MHz": 0.206, "highest_NQR_line_MHz": 0.111}}}, "ground_state": {"method": "r²SCAN", "program": "dft", "energy_above_hull_meV_per_atom": 0, "magnetic_order": "none"}, "notes_on_the_results": {"notes": ["By Löwdin's projections, Al's p orbital along the axis of Vzz holds 0.72 electrons, and the two across it 0.81 each on average. These counts move charge from anions to cations, so they compare only between sites with like neighbours, and to about 0.03 electron. In our tests an imbalance of under 0.2 electron followed the gradient poorly.", "At Mo, Ru1, Ru2 and B, a coarser mesh of k-points may change the gradient by up to a quarter, or by 0.04 × 10²¹ V/m² where it is small.", "Where the asymmetry is near 1, Vzz's sign and axis say little."]}, "run_times": {"this_property": ["r²SCAN single point with electric field gradients, 2 runs (20 atoms): 14 s (352 k-points) and 24 s (750 k-points) on 16 vCPUs (Intel Xeon).", "r²SCAN single point (20 atoms, 352 k-points): 21 s on 16 vCPUs (Intel Xeon).", "Together these used 16 vCPU-minutes."]}}